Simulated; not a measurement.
{"material": "perovskite SrTiO₃ with 3 Ba for Sr in 4 formula units, in the lowest arrangement found, as a (001) film at +1% biaxial strain", "wanted": "its permittivity, soft modes and gap, as a capacitor's dielectric", "series": ["perovskite SrTiO₃ with n times 1 Ba for Sr, in the lowest arrangement found, as a (001) film at +1% biaxial strain: the share changes", "perovskite SrTiO₃ with 3 Ba for Sr in 4 formula units, in the lowest arrangement found, as a (001) film under biaxial strain: the strain changes"], "method": "Plane-wave PAW DFT in VASP 6.6.1 (a patched build, r10), at 0 K and without spin, in a neutral periodic cell, SrBa₃Ti₄O₁₂. It has a cutoff of 600 eV, mostly the GW potentials, a correction for Pulay stress, and 16 k-points, moved a quarter of a step off Γ. The learned potential PET-MAD searched for distortions from 33 shaken starts, and PBEsol relaxed its lowest 2 minima and went on from the lowest. Each functional relaxed the atoms and the lattice itself, and went on downhill wherever a vibration at Γ was unstable, alone or with a strain, whose stiffness was taken from the learned potential. So only distortions with this cell's period were tried. The film is a bulk cell with no surfaces, which can stretch and shear out of its plane. Its strain is counted from the stress-free cell's lattice in the same functional, made cubic at its own volume, and is positive in tension. Force constants are by central differences: along all 57 directions in PBEsol, and along the soft and polar ones (11 in r²SCAN+rVV10 and 11 in the LDA) in the others, with PBEsol's between the rest. Optical permittivities and Born charges are by perturbation theory, which VASP doesn't have for meta-GGAs. So each permittivity that is labelled r²SCAN+rVV10 has that functional's structure and forces, but PBEsol's optical part and Born charges on that structure. For fields of 1 MV/cm, the atoms are relaxed at fixed strain under the field's forces on their zero-field Born charges, with the symmetry that the field leaves. Gaps are on a finer mesh through Γ. A hybrid's is for the r²SCAN+rVV10 structure, as PBEsol's gap there plus the hybrid's change from it on a coarse mesh. The dielectric-dependent hybrid is PBE0 with its share of exact exchange set to 1 over PBEsol's mean optical permittivity there.", "definitions": "Permittivities are relative and at fixed strain, for one domain with classical ions at 0 K, and have no part from moving walls, hopping defects or carriers. a, b and c are the conventional axes of the ideal perovskite structure, as this cell deforms them. Where it shears them, values along a, b and c are along the three perpendicular directions that lie nearest to them. A mean is a third of the trace. A numerical range is for every force constant being 0.1 eV/Å² stiffer or softer, and a permittivity is given as over a value where a direction that carries a dipole is too flat to resolve. The permittivity between two fields is the change in electric displacement over the change in field, each applied to the relaxed cell. An axis's soft mode is the lowest transverse vibration that gives at least a tenth of the ions' permittivity along it, or else the one that gives most. Where several give about a tenth, a slight change in the forces can change which that is. Even with no strain, a film's plane can split equal vibrations, and so their share. A negative frequency is an imaginary one. A polar distortion is one that allows a polarisation which the ions on their ideal sites wouldn't, and may be only a dopant's off-centring. Shifts are from the nearest ideal sites, less the anions' mean shift. Their polarisation has no part from the electrons, and includes that of the atoms that move around a dopant or vacancy, which isn't ferroelectricity. Space groups hold within 0.012 Å, and coordinations are Hoppe's effective ones. A cell's framework is the bonds of the cations on Ti's sites, up to 1.3 times each one's mean length. The cell counts as its phase while it keeps most of the ideal framework's bonds, gains few others, and keeps roughly its shape, so it may be tilted, distorted, or rebuilt around a dopant.", "known_errors": ["Against measurements, where the first method is judged by marks that were set beforehand. In these checks alone, a cell with any polar distortion counts as having a 1/ε of 0, since none of the measured crystals is ferroelectric.", "1/ε of titanates and KTaO₃ at room temperature, in r²SCAN+rVV10, PBEsol and the LDA: 5 values are off by a mean 46%, 61% and 32%, or with signs −43%, −61% and −12% (mark 20%). That misses. Scored again afterwards, with each polar cell's own permittivity: 5 values are off by a mean 36%, 42% and 32%, or with signs −33%, −41% and −12%.", "1/ε of rutile, titanates and BaZrO₃ under 50 K, in r²SCAN+rVV10, PBEsol and the LDA: 6 values are off by a mean 32%, 49% and 31%, or with signs −27%, −49% and −2.7% (mark 20%). That misses.", "1/ε between undoped oxides or their axes, in r²SCAN+rVV10, PBEsol and the LDA: 20 changes are off by 23%, 24% and 26% of their mean size (mark 50%); the sign is right in 20, 20 and 20 of 20 (mark 80%). That passes. Scored again afterwards, with each polar cell's own permittivity: 20 changes are off by 24%, 26% and 26% of their mean size; the sign is right in 20, 19 and 20 of 20.", "1/ε with doping or alloying, in rutile, perovskites and MgO, where Al in rutile has only a sign, in r²SCAN+rVV10, PBEsol and the LDA: 7 changes are off by 132%, 122% and 136% of their mean size (mark 50%); the sign is right in 8, 5 and 7 of 10 (mark 80%). That misses. Scored again afterwards, with each polar cell's own permittivity: 7 changes are off by 62%, 72% and 63% of their mean size; the sign is right in 8, 6 and 7 of 10.", "Whether a crystal, alloy or strained film is ferroelectric when cold, in r²SCAN+rVV10, PBEsol and the LDA: it's right in 17, 15 and 17 of 19 (mark 80%). That passes.", "Anatase's soft mode under strain, with no measurement on strained rutile, in r²SCAN+rVV10, PBEsol and the LDA: 3 changes are off by 113%, 121% and 62% of their mean size (mark 50%); the sign is right in 3, 3 and 3 of 3 (mark 100%). That misses.", "SrTiO₃'s permittivity between ±1 MV/cm at room temperature, from a fit that is probably extrapolated, and which of two directions in rutile a field lowers more, in r²SCAN+rVV10, PBEsol and the LDA: 1 value is off by 39%, 54% and 17%, or with signs 39%, 54% and 17% (mark 30%); the sign is right in 1, 1 and 1 of 1 (mark 100%). That misses.", "Undoped oxides' soft modes at room temperature, in r²SCAN+rVV10, PBEsol and the LDA: 11 values are off by a mean 17%, 27% and 15%, or with signs −14%, −27% and −9% (mark 15%). That misses.", "Lattice constants from rutile to RuO₂, IrO₂ and SnO₂, in r²SCAN+rVV10, PBEsol and the LDA: 6 changes are off by 10%, 17% and 16% of their mean size (mark 20%); the sign is right in 6, 6 and 6 of 6 (mark 100%). That passes.", "Undoped oxides' lattice constants at room temperature, in r²SCAN+rVV10, PBEsol and the LDA: 12 values are off by a mean 0.2%, 0.3% and 1.2%, or with signs −0.2%, −0.3% and −1.2% (mark 0.5%). That passes.", "Undoped oxides' optical permittivity, which for the first method is PBEsol's on its structure, in r²SCAN+rVV10, PBEsol and the LDA: 7 values are off by a mean 15%, 16% and 15%, or with signs 15%, 16% and 15% (mark 10%). That misses.", "Undoped oxides' gaps, mostly optical ones, in HSE06, the dielectric-dependent hybrid, r²SCAN+rVV10, PBEsol and the LDA: 18 values are off by a mean 8%, 6%, 29%, 42% and 40%, or with signs −2.6%, 3.0%, −29%, −42% and −40% (mark 10%); 11 changes are off by 38%, 20%, 38%, 48% and 43% of their mean size (mark 50%); the sign is right in 10, 11, 10, 9 and 10 of 11 (mark 80%). That passes.", "Undoped SrTiO₃ is slightly ferroelectric here in r²SCAN+rVV10 and PBEsol, but not in the LDA, so a change that undoes this can raise its permittivity. The real crystal isn't polar even when cold, because of its ions' quantum motion, which is left out here.", "A ferroelectric cell's permittivity is that of one frozen domain. So a dopant or strain that makes it more polar can lower it here, and yet raise it at room temperature, by bringing the Curie point nearer. No such permittivity has a check against measurements.", "A finer k-mesh moved a soft mode's force constant by up to 0.1 eV/Å² in rutile, anatase and SrTiO₃, which is about 3% of a permittivity of 100, and 30% of one of 1,000. Equivalent axes can differ by as much. Four cases were repeated whole on finer meshes, which moved their gaps by under 1%.", "In the first 63 repeats in Quantum ESPRESSO, with other potentials, PBEsol's 1/ε differed by a median 3%. Soft crystals differed more: KTaO₃'s permittivity was about 330 here and 2,500 there, and BaO's 109 and 75.", "A doped cell is one arrangement, and not an average over them. So the arrangement, and the cell's shape, can decide the sign of a change, and of a trend with the share.", "The learned potential slightly favours polar forms. Of the first 135 cells that were searched again from another seed, two ended lower, by 1 and 4 meV per formula unit. "], "doubts": ["Some of these results are doubtful; see the notes after them."], "static_permittivity_normal_to_the_film": {"r²SCAN+rVV10": 431, "PBEsol": 410, "LDA": 230}, "static_permittivity_along_a_b_c": {"r²SCAN+rVV10": [41.7, 41.7, 431], "PBEsol": [46.7, 46.7, 410], "LDA": [61.9, 61.9, 230]}, "mean_static_permittivity": {"r²SCAN+rVV10": 171, "PBEsol": 168, "LDA": 118}, "principal_static_permittivities": {"r²SCAN+rVV10": [29.6, 53.9, 431], "PBEsol": [33.0, 60.4, 410], "LDA": [43.7, 80.1, 230]}, "optical_permittivity_along_a_b_c": {"PBEsol on the r²SCAN+rVV10 structure": [5.77, 5.77, 6.26], "PBEsol": [5.81, 5.81, 6.28], "LDA": [6.01, 6.01, 6.43]}, "normal to the film": {"static_permittivity's_numerical_range": {"r²SCAN+rVV10": [372, 510], "PBEsol": [356, 484], "LDA": [213, 250]}, "permittivity_between_fields_of_±1_MV_per_cm": {"r²SCAN+rVV10": 170, "PBEsol": 172, "LDA": 150}, "polarisation_gained_in_each_field_uC_per_cm2": {"r²SCAN+rVV10": [14.93, 14.93], "PBEsol": [15.13, 15.13], "LDA": [13.22, 13.22]}, "energy_stored_in_each_field_J_per_cm3": {"r²SCAN+rVV10": [5.26, 5.26], "PBEsol": [5.47, 5.47], "LDA": [5.48, 5.48]}}, "soft_mode_along_a_b_c_per_cm": {"r²SCAN+rVV10": [164, 164, 76], "PBEsol": [152, 152, 77], "LDA": [159, 159, 99]}, "its_share_of_the_ions'_permittivity": {"r²SCAN+rVV10": [0.16, 0.16, 0.97], "PBEsol": [0.18, 0.18, 0.95], "LDA": [0.2, 0.2, 0.49]}, "the_cell's_lowest_and_highest_optical_vibration_per_cm": {"PBEsol": [77, 779]}, "gap_eV": {"r²SCAN+rVV10": 2.56, "PBEsol": 2.15, "LDA": 2.04, "HSE06": 3.67, "dielectric-dependent hybrid": 3.68}, "dielectric-dependent_hybrid's_share_of_exact_exchange": 0.169, "space_group": {"r²SCAN+rVV10": "Pmm2, with a polar distortion", "PBEsol": "Pmm2, with a polar distortion", "LDA": "Pmm2, with a polar distortion"}, "a_b_c_A": {"r²SCAN+rVV10": [4.018, 4.018, 3.93], "PBEsol": [4.005, 4.005, 3.919], "LDA": [3.964, 3.964, 3.889]}, "angles_deg": {"r²SCAN+rVV10": [90.0, 90.0, 90.0], "PBEsol": [90.0, 90.0, 90.0], "LDA": [90.0, 90.0, 90.0]}, "volume_per_formula_unit_A3": {"r²SCAN+rVV10": 63.44, "PBEsol": 62.87, "LDA": 61.1}, "mean_polar_shift_of_Ti_along_a_b_c_A": {"r²SCAN+rVV10": [-0.126, -0.126, 0.0], "PBEsol": [-0.124, -0.124, 0.0], "LDA": [-0.102, -0.102, 0.0]}, "polarisation_of_the_ions'_shifts_by_formal_charges_uC_per_cm2": {"r²SCAN+rVV10": 23.6, "PBEsol": 23.8, "LDA": 20.1}, "mean_angle_at_the_anions_that_join_octahedra_deg": {"r²SCAN+rVV10": 172.5, "PBEsol": 172.5, "LDA": 173.7}, "as_a_film": {"normal_along_a_b_c": [0.0, 0.0, 1.0], "mean_stress_in_the_plane_GPa": {"r²SCAN+rVV10": 1.2, "PBEsol": 1.2, "LDA": 1.9}, "energy_over_the_stress-free_cell_meV_per_formula_unit": {"r²SCAN+rVV10": 4.1, "PBEsol": 4.0, "LDA": 6.4}}, "what_explains_them_in_r²SCAN+rVV10": {"by_element": {"Ba": {"mean_bond_A": 2.825, "shortest_bond_A": 2.754, "coordination": 11.9, "largest_shift_A": 0.1, "mean_PBEsol_born_charge_along_a_b_c_e": [2.81, 2.81, 2.73]}, "Sr": {"mean_bond_A": 2.782, "shortest_bond_A": 2.662, "coordination": 11.6, "largest_shift_A": 0.15, "mean_PBEsol_born_charge_along_a_b_c_e": [2.63, 2.63, 2.58]}, "Ti": {"mean_bond_A": 1.951, "shortest_bond_A": 1.862, "coordination": 5.3, "largest_shift_A": 0.18, "mean_PBEsol_born_charge_along_a_b_c_e": [6.0, 6.0, 6.96]}, "O": {"largest_shift_A": 0.05, "mean_PBEsol_born_charge_along_a_b_c_e": [-2.92, -2.92, -3.22]}}, "framework's_bonds": {"ideal": 24, "lost": 0, "new": 0}, "valence_edge": {"over_the_mean_potential_at_the_oxygen_cores_eV": 122.14, "elements'_shares": {"O": 0.99}}, "conduction_edge": {"over_the_mean_potential_at_the_oxygen_cores_eV": 124.69, "elements'_shares": {"Ti": 0.92, "O": 0.06}}}, "changes": {"from": "perovskite SrTiO₃ with 3 Ba for Sr in 4 formula units, in the lowest arrangement found, as a (001) film at 0% biaxial strain", "1000 over the static permittivity normal to the film": {"r²SCAN+rVV10": -11.9, "PBEsol": -10.3, "LDA": -2.0, "methods_agree_on_the_sign": "yes"}, "1000 over the mean static permittivity": {"r²SCAN+rVV10": -8.4, "PBEsol": -6.7, "LDA": 1.7, "methods_agree_on_the_sign": "no"}, "the permittivity between fields of ±1 MV/cm normal to the film": {"r²SCAN+rVV10": -107.0, "PBEsol": -108.0, "LDA": -100.0, "methods_agree_on_the_sign": "yes"}, "the gap, in eV": {"r²SCAN+rVV10": -0.07, "PBEsol": -0.07, "LDA": 0.01, "HSE06": -0.07, "dielectric-dependent hybrid": -0.05, "methods_agree_on_the_sign": "too close to tell"}}, "r²SCAN+rVV10_structure": {"cell_A": [[4.018, 4.018, 0.0], [4.018, -4.018, 0.0], [0.0, 0.0, -7.859]], "fractional_positions": {"Ba": "0.9922 0.0000 0.5000; 0.4931 0.5000 0.5000; 0.4932 0.5000 0.0000", "Sr": "0.9839 0.0000 0.0000", "Ti": "0.9797 0.5000 0.7524; 0.9797 0.5000 0.2476; 0.4779 0.0000 0.7525; 0.4779 0.0000 0.2475", "O": "0.0082 0.5000 0.5000; 0.0086 0.5000 0.0000; 0.2582 0.2430 0.7542; 0.5067 0.0000 0.5000; 0.2582 0.2430 0.2458; 0.5154 0.0000 0.0000; 0.2582 0.7570 0.7542; 0.2582 0.7570 0.2458; 0.7627 0.2531 0.7539; 0.7627 0.7469 0.7539; 0.7627 0.2531 0.2461; 0.7627 0.7469 0.2461"}}, "notes_on_the_results": {"doubts": ["The dopants have one of several orientations to the film, the same at every strain. In the stress-free cell, PBEsol's permittivity is 88.6 normal to this plane, and 73.4 to 88.6 over the planes that are equivalent without dopants or distortions.", "In r²SCAN+rVV10, PBEsol and the LDA the cell is polar, so its permittivity may be a frozen ferroelectric's, and far from that at room temperature."]}, "run_times": ["a search with the learned potential PET-MAD, 2 runs (20 atoms): 65 to 95 s each on 16 vCPUs (AMD EPYC, Intel Xeon).", "PBEsol relaxation in VASP, 7 runs (20 atoms): 114 to 537 s each on 16 vCPUs (AMD EPYC, Intel Xeon).", "PBEsol forces on displaced atoms in VASP, 7 runs (20 atoms): 630 to 1,445 s each on 16 vCPUs (AMD EPYC, Intel Xeon).", "r²SCAN+rVV10 relaxation in VASP, 2 runs (20 atoms): 989 to 1,012 s each on 16 vCPUs (AMD EPYC, Intel Xeon).", "PBEsol permittivity and Born charges by perturbation theory in VASP, 3 runs (20 atoms): 774 to 1,709 s each on 16 vCPUs (AMD EPYC).", "r²SCAN+rVV10 forces on displaced atoms in VASP, 9 runs (20 atoms): 571 to 1,023 s each on 16 vCPUs (AMD EPYC, Intel Xeon).", "r²SCAN+rVV10 relaxation under constant forces in VASP, 2 runs (20 atoms): 856 to 1,231 s each on 16 vCPUs (AMD EPYC).", "r²SCAN+rVV10 levels on a fine mesh in VASP (20 atoms): 456 s on 16 vCPUs (AMD EPYC).", "PBEsol relaxation under constant forces in VASP (20 atoms): 539 s on 16 vCPUs (AMD EPYC).", "PBEsol levels on a fine mesh in VASP, 3 runs (20 atoms): 173 to 256 s each on 16 vCPUs (AMD EPYC).", "LDA relaxation in VASP, 2 runs (20 atoms): 311 to 351 s each on 16 vCPUs (AMD EPYC, Intel Xeon).", "LDA forces on displaced atoms in VASP, 4 runs (20 atoms): 121 to 752 s each on 16 vCPUs (AMD EPYC).", "LDA permittivity and Born charges by perturbation theory in VASP (20 atoms): 802 s on 16 vCPUs (AMD EPYC).", "LDA relaxation under constant forces in VASP (20 atoms): 208 s on 16 vCPUs (Intel Xeon).", "LDA levels on a fine mesh in VASP (20 atoms): 223 s on 16 vCPUs (AMD EPYC).", "HSE06 single point in VASP, 2 runs (20 atoms): 292 to 426 s each on 32 vCPUs (AMD EPYC, Intel Xeon).", "dielectric-dependent hybrid single point in VASP (20 atoms): 231 s on 32 vCPUs (Intel Xeon)."]}